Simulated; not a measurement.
{"property": "core-level binding energies and their shifts (XPS)", "surface": "amorphous Al₂O₃ with 7.2 OH per nm²", "species": "NH3 (ammonia), adsorbed whole. Its N is bonded to 1 Al of the surface.", "structure_from": "r²SCAN+rVV10 in our DFT code relaxed it, after a search with a learned potential. It's the lowest structure found in which the adsorbate stays whole, and its reactions, which may lead lower, weren't searched for. In that functional it lies at -1.23 eV from the clean slab and the free adsorbate.", "series": ["Core levels after adsorption of the hydrides of C, N, O and F on amorphous Al₂O₃ with 7.2 OH per nm², changing the element", "Core levels after adsorption of the hydrides of group 15 on amorphous Al₂O₃ with 7.2 OH per nm², changing the element", "Core levels after adsorption of ammonia and the methylamines on amorphous Al₂O₃ with 7.2 OH per nm², changing the number of methyl groups", "Core levels after adsorption of ammonia and the primary amines, RNH2, on amorphous Al₂O₃ with 7.2 OH per nm², changing the group R", "Core levels after adsorption of NHx on amorphous Al₂O₃ with 7.2 OH per nm², changing the number of H", "Core levels after adsorption of NH3 on hydroxylated amorphous oxides, changing the oxide", "Core levels after adsorption of NH3 on hydroxylated Al₂O₃, changing its form and face", "Core levels after adsorption of NH3 on amorphous Al₂O₃, changing how the surface is ended"], "slab": "The slab was cut from a glass that the learned potential PET-MAD-S 1.6 quenched from the melt, and that r²SCAN+rVV10 relaxed to zero stress. Its lower part is held, and carries three split water molecules. That potential placed the water, and annealed the slab, and r²SCAN+rVV10 then chose among several forms. Here its cell has 36 Al, 61 O, 17 H and N in all, on 1.11 nm², which makes 0.90 of the added species per nm². This is one patch of 1.1 nm² of one glass, whose sites differ from each other and from other patches'. The clean face is metastable, as a rearranged form of a slab of 111 atoms lies about 1.0 eV lower in r²SCAN+rVV10.", "definition": "A binding energy is the energy that takes one electron out of that atom's core shell, with the other electrons relaxed and the nuclei held, as in the main line of an X-ray photoelectron spectrum (XPS). It counts from the clean face's vacuum level, with the substrate's own lines held where they are on the clean face, as spectra are aligned in practice. A measured spectrum counts from the sample's Fermi level, and so lies several eV lower, so it's the distances between the lines here, the substrate's included, that compare with one. A shift is this line less the other, so that a positive one is a higher binding energy. Its initial-state part is the change in the depth of the shell's Kohn–Sham level without a hole, and its final-state part is the rest, which is negative where the hole is better screened. Satellites, multiplets and vibrations are left out.", "method": "Plane-wave PAW DFT in VASP 6.6.1, in r²SCAN, HSE06 and PBEsol, all on that one structure, with a cutoff of 450 eV, real-space projectors, Gaussian smearing of 0.05 eV, the Γ point, and the Coulomb kernel cut off across the vacuum. The PAW files are Al_GW, O, H and N_GW. Each energy is the difference of two self-consistent total energies, with and without the hole (ΔSCF). The hole is spherical and has no spin, and the rest of the core is frozen. The runs have no spin. The electron leaves the slab. Our own classical correction turns the thin slab, with a hole in every cell, into a thick solid with one hole. It treats the hole as a charge in a layered dielectric (after Komsa and Pasquarello, Phys. Rev. Lett. 110, 095505, 2013), whose permittivity is the slab's own answer to a field in r²SCAN. With a hole the bands' fillings are held, with few or no empty bands, so VASP's warnings of too few bands and of their order are expected. The energy is minimised until a step gains under 3 meV, or for at most 16 steps (twice, if those still gain over 30), in PBEsol from the ground state's orbitals, and then in each other functional from the last one's. That aims at the state which grows out of the ground state, though where the hole pulls an empty level down, electrons can drift into it. Charges are Bader's, from critic2, and count the hole's own. They're only a rough guide to a shift, since a hole makes its atom's basin swell, and the border between two atoms of one element moves easily. So a species' gain of Bader electrons overstates what the hole draws from the slab, most of all where its atom is bonded to the surface. A bond here is a distance within about 0.4 Å of the sum of two covalent radii.", "scale": "The calculation gives only differences, so each functional is made to match one measured line of each element, which no shift depends on: N 1s at 405.52 eV in NH3 gas (as given by Jana and Herbert, 2023); Al 2p3/2 at 72.7 eV from the Fermi level in aluminium (as given by Preobrajenski et al., 2021), with HSE06 made to match r²SCAN on AlCl3 gas instead; O 1s at 539.9 eV in H2O gas (as given by Ozaki et al., 2016). ", "known_errors": "Our lab check was on OH, water and small molecules on oxides, half of them on TiO₂. r²SCAN missed 14 measured shifts between two lines of one element in one sample by 0.30 eV on average, or 11% of their mean size (HSE06 by 0.31 eV and PBEsol by 0.29 eV), and by 1.1 at most, and had the right sign in 14 of the 14 of 0.2 eV or more. It missed 4 distances between lines of unlike elements by 0.34 eV on average, or 0.16% (HSE06 by 0.26 eV and PBEsol by 0.53 eV), and by 0.5 at most. That met our own marks. The scale of Al is set in a metallic crystal, and carries over to other materials less well. On such scales r²SCAN's binding energies of gases were off from measurements by -0.1 to +0.1 eV for Sn, -1.2 to -0.3 eV for Ti, -1.1 to -0.3 eV for Cr, +0.3 to +0.4 eV for Fe and +0.2 to +0.9 eV for Co (at most 0.3%), and no other element was tested. A distance between such a line and another element's has that error too, and shifts between like compounds should be surer. On the molecules by which we chose the PAW files, r²SCAN's shifts differed on average from those of all-electron PySCF, whose whole core relaxes, by 0.04 eV for N (1%; 8 molecules; 0.02 eV in the final-state part alone), 0.15 eV for Al (6%; 6 molecules; 0.09 eV in the final-state part alone) and 0.03 eV for O (2%; 8 molecules; 0.05 eV in the final-state part alone). In tests on a few insulators and semiconductors, a line moved by 0.03 eV on average and 0.16 at most with the holes twice as far apart, at the same coverage (21 holes, in PBEsol); by 0.03 eV on average and 0.10 at most with a thicker slab (9 holes, in PBEsol); by 0.01 eV on average and 0.08 at most with a finer k-mesh (15 holes, in PBEsol); by 0.03 eV on average and 0.13 at most with a cutoff of 600 eV and exact projectors (9 holes, in r²SCAN). Between our thin slabs of one compound, the distance of the substrate's own lines from each other varies by up to about 0.4 eV (0.7 in SrTiO₃). No shift of a surface species from a free molecule was checked against measurements, and such a one also has the error of the face's vacuum level. The lines are for this coverage, and include the field of the species in the other cells. In three PBEsol tests outside metals, a quarter of the coverage moved a line by 0.14 to 0.37 eV, or 14 to 27% of the species' change to the vacuum level. A line also depends on its structure: bonds 0.02 Å shorter moved one molecule's Hf 4f by 0.22 eV.", "substrate": {"about": "Its own lines are of a hole on one atom near the clean slab's middle, which is only 5 Å under its outermost atoms, moved by their initial-state shifts to the mean of that element's atoms there.", "binding_energy_eV": {"Al 2p3/2": {"r²SCAN": 79.2, "HSE06": 79.16, "PBEsol": 78.93}, "O 1s": {"r²SCAN": 536.03, "HSE06": 535.99, "PBEsol": 536.04}}, "standard_deviation_of_those_atoms'_levels_in_r²SCAN_eV": {"Al": 0.38, "O": 0.44}, "electronic_permittivity_in_the_slab's_middle_in_r²SCAN": 2.8, "change_of_the_vacuum_level_from_the_clean_face's_in_r²SCAN_eV": -0.71}, "lines": [{"line": "N 1s", "atom": "N1", "which_is": "N in NH3, bonded to 3 H, and to Al of the surface", "atoms_like_it_with_itself": 1, "bond_lengths_ang": {"H": [1.01, 1.02, 1.02], "surface Al": [2.04]}, "height_over_the_clean_face's_outermost_heavy_atom_ang": 0.0, "binding_energy_eV": {"r²SCAN": 406.72, "HSE06": 406.78, "PBEsol": 406.61}, "shifts": [{"from": "free NH3's N bonded to 3 H", "eV": {"r²SCAN": 1.2, "HSE06": 1.26, "PBEsol": 1.09}, "initial-state_part_in_r²SCAN_eV": 2.42, "final-state_part_in_r²SCAN_eV": -1.22}], "in_r²SCAN": {"bader_charge_without_and_with_the_hole_e": [-1.34, -1.33], "species'_gain_of_bader_electrons_with_the_hole": 0.11, "correction_for_the_hole's_images_already_included_eV": 2.97}}, {"line": "Al 2p3/2", "atom": "Al2", "which_is": "surface Al bonded to 5 O, and to N of the species", "atoms_like_it_with_itself": 1, "bond_lengths_ang": {"O": [1.83, 1.89, 1.9, 1.95, 2.09], "species N": [2.04]}, "height_over_the_clean_face's_outermost_heavy_atom_ang": -1.9, "binding_energy_eV": {"r²SCAN": 79.84, "HSE06": 79.81, "PBEsol": 79.55}, "shifts": [{"from": "the substrate's own line", "eV": {"r²SCAN": 0.65, "HSE06": 0.65, "PBEsol": 0.62}, "initial-state_part_in_r²SCAN_eV": 0.47, "final-state_part_in_r²SCAN_eV": 0.18}], "in_r²SCAN": {"bader_charge_without_and_with_the_hole_e": [2.52, 2.95], "correction_for_the_hole's_images_already_included_eV": 2.69}}], "agreement_of_the_functionals": {"shifts_whose_sign_they_agree_on": 2, "shifts_whose_sign_they_disagree_on": 0, "their_mean_span": "0.10 eV, or 11% of the shifts' mean size"}, "clean_face's_top_atoms'_binding_energies_in_r²SCAN_eV": ["Al bonded to 5 O, 1.4 Å deep: 79.40", "Al bonded to 5 O, 3.2 Å deep: 79.84", "Al bonded to 6 O, 2.8 Å deep: 79.67", "Al bonded to 4 O, 3.0 Å deep: 79.31"], "structure": {"about": "In Å, with z along the outward normal. The atoms with lines are numbered, and the rest of the species and the slab's nearest atoms follow.", "cell_ang": [[10.363, 0.0, 0.0], [-0.074, 10.699, 0.0], [0.0, 0.0, 22.0]], "atoms": ["N1 0.00 0.00 0.00", "Al2 0.60 0.05 -1.95", "H -0.81 -0.59 0.14", "H 0.77 -0.36 0.55", "H -0.22 0.93 0.35", "O 1.64 -1.45 -1.91", "O 1.95 1.23 -1.36", "O -0.99 -0.89 -2.40", "O -0.53 1.56 -2.45", "O 1.59 0.35 -3.76", "H 1.68 2.09 -0.98", "Al -1.86 0.54 -2.99", "Al 2.58 -1.23 -3.49", "Al 2.95 1.43 -2.88", "Al -0.98 -2.25 -3.54", "Al 0.05 2.89 -3.42", "O 0.67 -2.46 -4.10", "H -0.13 -3.81 -0.41", "O 3.89 -0.10 -2.78", "O 1.45 3.84 -0.48", "O 1.80 3.06 -3.34", "Al 2.17 -3.09 -1.44"]}, "run_times": ["the ground state of a slab in VASP, in PBEsol and then r²SCAN and then HSE06, with its answer to a field (115 atoms): 619 s on 16 vCPUs (AMD EPYC).", "a core hole of a slab in VASP, in PBEsol and then r²SCAN and then HSE06, 2 runs (115 atoms): 307 to 331 s each on 16 vCPUs (AMD EPYC, Intel Xeon)."]}